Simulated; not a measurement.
{"formula": "NaScCrCl6", "space_group": "C2/c", "property": "electric field gradients and quadrupole couplings", "method": {"name": "r²SCAN+U+rVV10 (U = 1 eV on Cr)", "program": "dft", "known_error": "In our tests on 74 crystals, none a known magnet or with a U, 83 quadrupole couplings lay typically 10% from the measured ones, but small ones can be far off, and in four salts with nearly degenerate d orbitals Fe's Mössbauer splittings were mostly 1.6 to 3 times too large."}, "notes": ["The gradients are for atoms at rest. Vzz is the tensor's principal value of largest size. A coupling is the size of eQVzz/h, for the isotope's tabulated quadrupole moment Q (Stone, IAEA, INDC(NDS)-0833, 2021). A site's number counts its element's sites in the structure's order.", "The gradients are those of the magnetic state, whose order, uneven filling of the orbitals or slight distortion can give a site a gradient or an asymmetry that the structure's symmetry forbids. Where it makes a site's atoms differ, the largest is given. An NQR line leaves out the hyperfine field of that order, which would split it.", "The remaining notes are on the crystal's structure and ground state.", "In our tests on five chlorides and bromides, the gap in r²SCAN with a U was up to 1.5 eV too narrow.", "r²SCAN+U+rVV10 can choose the wrong magnetic order, or give one to a crystal that really has none.", "With a U, an order of the d orbitals can distort a crystal far more than it really does."], "caution": "The crystal's structure or ground state is in some doubt; see the notes after the results.", "values": {"sites": {"Na": {"Vzz_1e21_V_per_m2": -0.47, "asymmetry": 0.05, "isotope": "23Na", "quadrupole_coupling_size_MHz": 1.17, "highest_NQR_line_MHz": 0.586}, "Sc": {"Vzz_1e21_V_per_m2": 1.61, "asymmetry": 0.15, "isotope": "45Sc", "quadrupole_coupling_size_MHz": 8.59, "highest_NQR_line_MHz": 1.84}, "Cr": {"Vzz_1e21_V_per_m2": -8.18, "asymmetry": 0.04, "isotope": "53Cr", "quadrupole_coupling_size_MHz": 29.7, "highest_NQR_line_MHz": 14.8}, "Cl1": {"Vzz_1e21_V_per_m2": -7.11, "asymmetry": 0.5, "Vzz_axis": "at 88° to its shortest bond (to Cr)", "isotope": "35Cl", "quadrupole_coupling_size_MHz": 14.1, "highest_NQR_line_MHz": 7.31}, "Cl2": {"Vzz_1e21_V_per_m2": -5.13, "asymmetry": 0.6, "Vzz_axis": "at 85° to its shortest bond (to Sc)", "isotope": "35Cl", "quadrupole_coupling_size_MHz": 10.1, "highest_NQR_line_MHz": 5.36}, "Cl3": {"Vzz_1e21_V_per_m2": -8.2, "asymmetry": 0.33, "Vzz_axis": "at 88° to its shortest bond (to Cr)", "isotope": "35Cl", "quadrupole_coupling_size_MHz": 16.2, "highest_NQR_line_MHz": 8.25}}}, "structure": {"cell": {"a": 6.563, "b": 10.814, "c": 12.074, "beta": 92.14}, "sites": [["Na", "4a", 0, 0, 0], ["Sc", "4e", 0, 0.3294, 0.25], ["Cr", "4e", 0, 0.6683, 0.25], ["Cl", "8f", 0.1371, 0.4944, 0.8677], ["Cl", "8f", 0.1641, 0.1805, 0.3743], ["Cl", "8f", 0.1794, 0.1754, 0.8601]], "relaxed_in": "r²SCAN+U+rVV10 (U = 1 eV on Cr)", "starting_structure": "a calculated one from the Alexandria database"}, "ground_state": {"method": "r²SCAN+U+rVV10", "program": "dft", "energy_above_hull_meV_per_atom": 4, "magnetic_order": "ferromagnetic", "kind_of_order_is_decided_in_this_method": false}, "notes_on_the_results": {"notes": ["By Löwdin's projections, Cl1's p orbital along the axis of Vzz holds 1.92 electrons, and the two across it 1.81 each on average; Cl2's p orbital along the axis of Vzz holds 1.90 electrons, and the two across it 1.83 each on average; Cl3's p orbital along the axis of Vzz holds 1.92 electrons, and the two across it 1.81 each on average. These counts move charge from anions to cations, so they compare only between sites with like neighbours, and to about 0.03 electron. In our tests an imbalance of under 0.2 electron followed the gradient poorly.", "The remaining notes are on the crystal's structure and ground state.", "The crystal's relaxation began in space group P-31c with 18 atoms in the primitive cell, and didn't keep that symmetry.", "The magnetic order is undecided, since the lowest states are too close to rank with confidence.", "The electrons with a U may settle in several states, and this is the lowest that a search found in this cell."]}, "run_times": {"this_property": ["r²SCAN+U+rVV10 single point with electric field gradients (18 atoms, 108 k-points, spin-polarised): 48 s on 16 vCPUs (Intel Xeon).", "r²SCAN+U+rVV10 single point (18 atoms, 108 k-points, spin-polarised): 50 s on 16 vCPUs (Intel Xeon).", "Together these used 26 vCPU-minutes."]}}